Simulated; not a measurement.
{"formula": "ScAsS", "space_group": "Pnma", "property": "surface energy and band edges", "of": {"face": "(1 0 2)", "termination": "As, with S at 0.21 Å beneath it as cut"}, "method": {"name": "r²SCAN on a slab, with HSE06 for the band edges that are marked so", "program": "dft", "known_error": "In our tests on ten faces, ionisation energies were on average 0.4 eV off in HSE06 and 0.8 in r²SCAN, and up to 1.1 and 1.7 too low (MgO), and seven faces' affinities 0.3 and 0.4 eV off on average, and up to 0.9 and 1.2; the surface energy is untested."}, "notes": ["The band edges given are the crystal's own.", "Broken As–As bonds may be left dangling, and a face that rebonds can have a far lower energy and other band edges.", "The surface stress is rough: in our test on one face of a metal, it went from 0.8 to 1.9 N/m with the mesh and the thickness.", "The cut breaks 10.2 Sc–As (2.88 to 2.99 Å), 6.8 Sc–S (2.60 Å) and 3.4 As–As (2.45 Å) bonds per nm², for the two new faces together.", "The slab is bare and stoichiometric. A learned potential (PET-OMat) chose its cut and starting positions, from which r²SCAN relaxed it, with its middle held. A reconstruction may have been missed."], "caution": "Some of these results are doubtful; see the notes after them.", "values": {"surface_energy_J_per_m2": 0.84, "ionisation_energy_eV": 5.72, "electron_affinity_eV": 5.53, "ionisation_energy_hse06_eV": 5.95, "electron_affinity_hse06_eV": 5.48, "work_function_eV": 5.25, "gap_at_face_eV": 0.0, "tensile_surface_stress_averaged_over_directions_N_per_m": 1.2, "outer_atoms_move_out_from_slab_middle_A": {"As": 0.14}}, "structure": {"cell": {"a": 6.618, "b": 3.506, "c": 10.214}, "sites": [["Sc", "4c", 0.2409, 0.25, 0.1898], ["As", "4c", 0.38, 0.25, 0.468], ["S", "4c", 0.4657, 0.25, 0.8218]], "relaxed_in": "r²SCAN", "starting_structure": "a calculated one from the Alexandria database", "slab": {"atoms": 60, "thickness_A": 20.2, "surface_cell": {"a": 3.51, "b": 16.72, "gamma": 90.0}}}, "ground_state": {"method": "r²SCAN", "program": "dft", "energy_above_hull_meV_per_atom": 111, "magnetic_order": "none"}, "notes_on_the_results": {"notes": ["Relaxing forms new As–S bonds of 2.24 Å.", "It moves As atoms by up to 2.0 Å, so the values are of a face that has rearranged, and may no longer end as it was cut.", "The face has states of its own at the Fermi level. Moments or a larger reconstruction could open a gap and lower the energy.", "In the slab's middle the Fermi level lies 0.3 eV above the crystal's gap. In a thick crystal, charge would pass between the face and the inside and bend the bands, so the ionisation energy and the affinity may be too high by about as much.", "HSE06 was run on a mesh that is coarse for a slab with no gap, so its band edges are less sure.", "Another cut of this face, which the learned potential puts about as low or lower, wasn't calculated to the end or failed a check.", "The remaining notes are on the crystal's structure and ground state.", "In r²SCAN, a gap as narrow as this crystal's is often half the real one, or less."]}, "run_times": {"this_property": ["The learned potential PET-OMat, first guess at the structure, which DFT may not use (12 atoms): 9 s on 4 vCPUs (AMD EPYC).", "The learned potential PET-OMat, screening and relaxations of candidate slabs, 3 runs (at most 128 atoms): from 66 s (1 face) to 4.0 min (14 faces) on 16 vCPUs, summing to 7.1 min.", "r²SCAN single point, 14 runs: from 10 s (24 atoms, 24 k-points, cell with vacuum) to 5.0 min (60 atoms, 64 k-points, cell with vacuum) on 16 vCPUs, summing to 19 min.", "r²SCAN single point, 6 runs: from 9 s (12 atoms, 160 k-points) to 69 s (24 atoms, 10 k-points, cell with vacuum) on 4 vCPUs, summing to 4.1 min.", "r²SCAN relaxation in a fixed cell, 7 runs (cell with vacuum): from 13 s (24 atoms, 28 k-points, 5 steps) to 95 s (60 atoms, 33 k-points, 6 steps) on 16 vCPUs, summing to 4.4 min.", "r²SCAN single point with band energies, 2 runs (36 atoms, cell with vacuum): 32 s (24 k-points, bands at 23 k-points) and 50 s (40 k-points, bands at 28 k-points) on 16 vCPUs (AMD EPYC).", "r²SCAN single point with band energies (12 atoms, 72 k-points, bands at 1 k-point): 6 s on 4 vCPUs (AMD EPYC).", "HSE06 single point with band energies, 2 runs (12 atoms, 72 k-points): 29 s (bands at 4 k-points) and 38 s (bands at 1 k-point) on 16 vCPUs.", "HSE06 single point, 3 runs (cell with vacuum): from 29 s (24 atoms, 15 k-points) to 1.9 min (36 atoms, 12 k-points) on 16 vCPUs (AMD EPYC), summing to 3.1 min.", "Together these used 9.9 vCPU-hours.", "These runs were for 6 cuts of its faces together."]}}